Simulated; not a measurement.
{"formula": "Cs3Y2NpTe6", "space_group": "C2/m", "property": "magnetic ordering temperature, exchange couplings and magnons", "method": {"name": "r²SCAN linear response, with a classical Monte Carlo", "program": "The DFT code and UppASD 6.0.2", "known_error": "Our tests had too few crystals with such spins to give its error."}, "notes": ["These values belong to the calculated collinear order, which may well not be the real one, and another order would have others.", "The spins are turned slightly, with all the electrons free to relax, and the energy is mapped on E = −Σ J e·e over pairs of unit vectors, so a positive J favours parallel spins.", "The response is on a k-mesh of 24 points, with 252 empty bands and a smearing of 0.05 eV.", "The Curie–Weiss temperature is much rougher than an ordering temperature, and can have the wrong sign where couplings compete.", "With the same couplings, quantum spins S would have mean-field and Curie–Weiss temperatures (S + 1)/S times as large as these classical ones.", "The remaining notes are on the crystal's structure and ground state.", "A partly filled 5f shell has several states in r²SCAN, and a calculation can end in one that is up to 0.1 eV per atom above the lowest, with another gap and another ranking of the magnetic orders.", "The ground state's moments on neptunium are the spins alone, without the orbital moments that spin–orbit coupling brings. The real moments on neptunium, and their order, may be quite different, or they may vanish.", "With moments on an open 5f shell, the gap in r²SCAN+rVV10 was typically one to two thirds of HSE06's in our tests, both without spin–orbit coupling, which may narrow them.", "With spin–orbit coupling a gap in r²SCAN+rVV10 is usually too narrow, so it needn't be nearer the real one than the gap without.", "r²SCAN+rVV10 can choose the wrong magnetic order, or give one to a crystal that really has none."], "caution": "Some of these results are doubtful; see the notes after them.", "structure": {"cell": {"a": 7.866, "b": 13.647, "c": 9.243, "beta": 106.56}, "sites": [["Cs", "2a", 0, 0, 0], ["Cs", "4g", 0, 0.3354, 0], ["Y", "4h", 0, 0.167, 0.5], ["Np", "2d", 0, 0.5, 0.5], ["Te", "4i", 0.2246, 0, 0.6923], ["Te", "8j", 0.234, 0.3301, 0.6931]], "relaxed_in": "r²SCAN+rVV10", "starting_structure": "a calculated one from the Alexandria database"}, "values": {"neel_temperature_K": null}, "ground_state": {"method": "r²SCAN+rVV10", "program": "dft", "energy_above_hull_meV_per_atom": 0, "magnetic_order": "antiferromagnetic", "kind_of_order_is_decided_in_this_method": false}, "notes_on_the_results": {"notes": ["Because of the f moments of Np, none of the figures below is given as a value.", "In this calculation it is an insulator. Its spins are Np 3.99 μB, with what they induce around them. Spin–orbit coupling is left out, and the functional describes the f moments of Np badly, so what follows may be far from the truth.", "The chief couplings in meV, each with the first atom's number of such neighbours and how their spins lie: Np–Np −0.05 (2 at 7.87 Å, opposed), +0.02 (4 at 7.87 Å, half opposed).", "All of one atom's couplings add up to: Np +0.12 meV. In such a sum each counts as positive where it favours this order. The model fades them out between 7 and 14 Å, and each sum is of the faded ones, though the chief couplings are given whole. Pairs that the crystal's symmetry relates have different couplings in this order, which no Heisenberg model on a rigid lattice would give. The couplings are therefore averaged for all but the magnons, and then add up to: Np −0.02 meV.", "Cooled in UppASD, the model ends in another collinear order, 0.05 meV per spin below this order. In that state the Np–Np pairs at 7.87 Å that are parallel in this order have a mean cosine of −1.00, and the Np–Np pairs at 7.87 Å that are opposed in this order have a mean cosine of 0.00.", "In a classical Monte Carlo (UppASD) the cooled state orders at 0.20 K, against 0.34 K in mean field. That state isn't the collinear order that was calculated. Couplings from small turns may not hold so far from the calculated order, so they suggest only that turning some spins would lower it. In one direction its order has next to no stiffness, since its layers or chains are hardly coupled or since couplings cancel, and a lone layer or chain of such spins never quite orders. So the Monte Carlo's figure is only an estimate: the temperature at which the order spreads across the finite sample that was simulated, or across one of its layers. Whether and where the real crystal orders would depend on its anisotropy and on quantum fluctuations, which are left out. The Curie–Weiss temperature is −0.11 K for these classical spins.", "In our tests this response put near neighbours' couplings up to about 4 meV too far in favour of the order that it started from. With couplings as weak as these, that can decide whether the order is stable, and raise its temperature and its magnons' energies and speeds.", "The remaining notes are on the crystal's structure and ground state.", "The ground state's band edges weren't searched for again with spin–orbit coupling, so its gap with that may be too wide.", "Its orders lie further apart than couplings of spins could put them, mostly by their fillings of the 5f orbitals, so the order is in doubt."]}, "run_times": {"this_property": ["r²SCAN single point (24 atoms, 18 k-points, spin-polarised, light settings): 53 s on 16 vCPUs (Intel Xeon).", "r²SCAN single point with exchange couplings (24 atoms, 24 k-points, spin-polarised): 11 min on 32 vCPUs (Intel Xeon).", "UppASD, classical Heisenberg Monte Carlo temperature scan with the model's ground state and spin waves (2 spins and 26 couplings per cell, supercells of some thousands of spins): 20 s on 16 vCPUs (Intel Xeon).", "Together these used 5.9 vCPU-hours."]}}